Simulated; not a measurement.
{"material": "amorphous Al₆₉Hf₃₁ oxide", "family": "amorphous high-κ oxides", "design": {"base": "Al", "second": "Hf", "second_percent": 31, "third": null, "third_percent": 0, "fourth": null, "fourth_percent": 0, "nitrogen": 0}, "nominal_atomic_percent": {"Al": 25.99, "Hf": 11.68, "O": 62.34}, "method": "One cell of this glass, which learned potentials quenched from the melt and DFT then relaxed. One cell's values scatter about the glass's. Springs kept the hot anions from pairing. So fast a quench leaves more disorder than a real glass has, and the composition may really crystallise or unmix. VASP then calculated the cells in r²SCAN+rVV10 at one k-point, without spin. A cell counts as relaxed if no force is over 0.15 eV/Å. A learned potential proposes how the ions follow a strain or a field, and directions in which it slides are pinned. That can leave one cell's modulus a fifth too high. The moduli are Voigt's averages, an upper bound. Neighbours are counted within 1.32 times the cation's usual distance to its three nearest anions, and their means are over the cations. The mean bond length averages each kind of bond's median. The formation energy is from the elements' crystals and molecules, whose runs had their own cutoff and k-meshes, with no correction. The electrons' responses are plain r²SCAN's. The spectrum is of independent electrons on a finer mesh, with the empty bands raised by HSE06's shift. Tauc's line is fitted where α is 30,000 to 200,000 per cm, and no gap is given where it ends well below the cells' lowest transitions. The index is at 633 nm, from ε∞ in a finite field, with that spectrum's dispersion.", "check_against_measurements": {"summary": "Against measurements on dense films and bulk glasses of oxides and oxynitrides, this method's mean error, and its root-mean-square error in a change, were: density 1% low and 5% (45 cases); Young's modulus 18% low and 21% (29 cases); index 1% high and 3% (34 cases); dielectric constant κ 3% low and 37% (76 cases); Tauc gap 13% low and 23% (31 cases, and 1 with no value). Over amorphous materials of all sorts, they were 1% high and 2% for 50 bond lengths, and 1% high and 13% for 53 coordination numbers. No formation energy or thermal conductivity was compared.", "properties": {"density": {"bar": "met", "least_change_taken_as_resolved": "12%"}, "Young's modulus": {"bar": "missed, with an error in a change of 21% (23% among films), against a bar of 11% and 64% for predicting no change", "least_change_taken_as_resolved": "26%"}, "refractive index": {"bar": "missed, with an error in a change of 4.1% among films, against a bar of 3.5% and 19% for predicting no change", "least_change_taken_as_resolved": "7%"}, "dielectric constant κ": {"bar": "missed, with an error in a change of 37% (45% among films), against a bar of 15% and 90% for predicting no change", "least_change_taken_as_resolved": "57%"}, "Tauc gap": {"bar": "missed, with an error in a change of 23%, against a bar of 9% and 39% for predicting no change", "least_change_taken_as_resolved": "26%"}, "mean bond length": {"bar": "missed, with an error in a change of 2.7% among films, against a bar of 2% and 22% for predicting no change", "least_change_taken_as_resolved": "4%"}, "mean coordination number": {"bar": "missed, with an error in a change of 13% (15% among films), against a bar of 10% and 69% for predicting no change", "least_change_taken_as_resolved": "17%"}}}, "atoms_in_the_cell": {"Al": 26, "Hf": 11, "O": 61}, "density_g_per_cm3": 5.491, "youngs_modulus_gpa": 131.226, "mean_coordination": 5.081, "mean_bond_length_angstrom": 1.92, "formation_energy_ev_per_atom": -3.364, "static_dielectric_constant": 13.169, "refractive_index": 1.831, "tauc_gap_ev": 5.617, "bulk_modulus_gpa": 116.819, "shear_modulus_gpa": 49.98, "electronic_dielectric_constant": 3.284, "hse06_gap_between_levels_at_gamma_ev": 5.624, "failures": [], "structure_from_the_learned_potential": {"cubic_cell_side_angstrom": 10.344, "positions_angstrom": {"Al": [[6.018, 8.147, 0.489], [9.155, 3.769, 1.22], [3.857, 5.434, 3.563], [6.072, 2.138, 0.484], [5.406, 5.179, 6.352], [3.168, 0.801, 0.813], [5.692, 0.409, 2.959], [5.406, 10.201, 6.062], [7.249, 9.866, 8.17], [8.309, 1.081, 2.605], [1.347, 3.4, 8.502], [5.542, 8.247, 3.704], [8.163, 6.676, 1.602], [1.229, 8.959, 4.833], [0.038, 1.124, 10.157], [8.253, 2.228, 8.792], [10.31, 2.603, 4.31], [8.422, 10.163, 4.974], [8.071, 6.56, 4.654], [7.53, 6.666, 8.431], [3.27, 7.509, 6.888], [2.604, 1.479, 3.874], [4.836, 2.669, 5.231], [9.378, 9.122, 0.769], [1.762, 9.043, 9.17], [4.467, 9.446, 8.406]], "Hf": [[10.077, 8.031, 7.176], [0.19, 6.023, 10.022], [1.922, 4.222, 5.747], [5.252, 5.194, 0.417], [9.058, 4.719, 6.597], [0.671, 6.4, 2.934], [4.662, 2.307, 8.295], [1.981, 0.966, 6.96], [2.023, 3.609, 1.498], [6.756, 4.038, 3.279], [3.178, 8.012, 1.803]], "O": [[5.672, 0.483, 7.861], [1.273, 2.405, 3.072], [6.73, 1.055, 1.622], [4.126, 7.174, 3.477], [6.588, 6.5, 9.884], [3.205, 8.14, 8.58], [1.431, 4.356, 9.968], [5.923, 9.049, 9.353], [4.577, 8.75, 6.701], [7.471, 10.088, 3.489], [3.747, 5.834, 6.514], [7.817, 4.785, 4.825], [9.864, 9.179, 5.357], [6.721, 7.552, 4.694], [7.257, 10.102, 6.275], [5.406, 3.444, 6.709], [3.216, 0.437, 8.525], [5.193, 4.768, 4.529], [4.468, 1.648, 0.033], [6.879, 5.781, 7.08], [9.335, 6.698, 5.878], [8.603, 3.018, 7.316], [0.737, 4.624, 7.358], [5.302, 9.005, 2.022], [1.473, 8.245, 3.231], [4.47, 4.139, 9.372], [2.758, 9.467, 0.484], [0.816, 7.46, 8.844], [6.276, 3.656, 1.298], [0.323, 9.701, 10.017], [8.211, 8.295, 8.06], [0.699, 1.777, 8.516], [9.464, 0.425, 1.444], [1.71, 7.706, 6.015], [8.503, 2.989, 2.634], [3.689, 0.957, 2.538], [9.322, 2.664, 10.232], [10.33, 4.311, 4.883], [9.035, 6.675, 3.192], [2.772, 3.004, 7.516], [7.75, 8.334, 1.001], [1.059, 2.327, 5.724], [1.723, 1.812, 0.581], [9.999, 7.431, 1.081], [4.185, 1.245, 6.111], [6.603, 2.553, 9.225], [5.929, 2.2, 3.922], [2.141, 5.417, 4.031], [9.154, 5.891, 8.437], [8.447, 0.512, 8.975], [1.944, 6.486, 1.329], [9.187, 1.289, 4.29], [0.309, 4.545, 1.912], [3.793, 4.538, 1.992], [3.261, 3.046, 4.556], [5.08, 9.829, 4.365], [4.49, 7.082, 0.649], [1.022, 9.652, 7.536], [2.062, 0.138, 4.918], [6.662, 5.9, 2.291], [8.72, 5.311, 0.573]]}}, "structure_relaxed_by_dft": {"cubic_cell_side_angstrom": 10.326, "positions_angstrom": {"Al": [[5.997, 8.125, 0.494], [9.122, 3.769, 1.212], [3.867, 5.434, 3.55], [6.083, 2.135, 0.464], [5.406, 5.168, 6.33], [3.17, 0.8, 0.799], [5.673, 0.422, 2.95], [5.401, 10.178, 6.053], [7.229, 9.84, 8.165], [8.295, 1.072, 2.611], [1.339, 3.401, 8.483], [5.528, 8.244, 3.699], [8.146, 6.676, 1.607], [1.229, 8.936, 4.828], [0.045, 1.131, 10.146], [8.255, 2.219, 8.755], [10.272, 2.624, 4.283], [8.411, 10.144, 4.972], [8.042, 6.558, 4.663], [7.524, 6.648, 8.421], [3.262, 7.487, 6.876], [2.586, 1.483, 3.853], [4.829, 2.659, 5.22], [9.367, 9.113, 0.767], [1.764, 9.045, 9.146], [4.45, 9.422, 8.396]], "Hf": [[10.061, 8.016, 7.179], [0.204, 6.02, 10.037], [1.934, 4.226, 5.734], [5.248, 5.184, 0.413], [9.047, 4.715, 6.589], [0.649, 6.357, 2.966], [4.652, 2.297, 8.27], [1.967, 0.976, 6.929], [2.03, 3.626, 1.49], [6.745, 4.028, 3.271], [3.147, 7.988, 1.807]], "O": [[5.657, 0.474, 7.85], [1.261, 2.419, 3.055], [6.729, 1.064, 1.623], [4.117, 7.172, 3.47], [6.57, 6.489, 9.862], [3.194, 8.115, 8.564], [1.425, 4.345, 9.95], [5.905, 9.023, 9.336], [4.561, 8.73, 6.686], [7.456, 10.056, 3.489], [3.74, 5.81, 6.498], [7.803, 4.778, 4.813], [9.849, 9.16, 5.35], [6.67, 7.521, 4.716], [7.246, 10.075, 6.272], [5.402, 3.437, 6.694], [3.192, 0.422, 8.51], [5.182, 4.745, 4.521], [4.484, 1.623, 0.021], [6.878, 5.758, 7.071], [9.315, 6.69, 5.871], [8.602, 2.989, 7.267], [0.739, 4.62, 7.336], [5.291, 8.996, 2.017], [1.47, 8.208, 3.232], [4.446, 4.115, 9.365], [2.756, 9.447, 0.484], [0.815, 7.455, 8.849], [6.297, 3.65, 1.28], [0.326, 9.694, 9.994], [8.193, 8.275, 8.056], [0.688, 1.779, 8.499], [9.459, 0.431, 1.45], [1.704, 7.677, 6.006], [8.505, 2.989, 2.648], [3.683, 0.966, 2.525], [9.301, 2.664, 10.21], [0.0, 4.343, 4.839], [8.998, 6.671, 3.198], [2.763, 2.995, 7.501], [7.737, 8.321, 0.988], [1.043, 2.338, 5.7], [1.73, 1.823, 0.575], [9.992, 7.431, 1.1], [4.172, 1.243, 6.118], [6.603, 2.558, 9.184], [5.918, 2.187, 3.908], [2.161, 5.405, 4.019], [9.146, 5.879, 8.427], [8.428, 0.506, 8.969], [1.936, 6.429, 1.343], [9.171, 1.284, 4.288], [0.298, 4.543, 1.9], [3.814, 4.525, 1.994], [3.251, 3.029, 4.554], [5.063, 9.824, 4.357], [4.47, 7.061, 0.66], [1.024, 9.633, 7.506], [2.055, 0.14, 4.897], [6.635, 5.898, 2.281], [8.699, 5.318, 0.578]]}}, "run_times": ["melt and quench on the learned potential PET-MAD-S 1.6 (with VASP's single points, to correct its pressure), 6 runs (98 to 101 atoms): 2,748 to 7,557 s each on 4 vCPUs (AMD EPYC, Intel Xeon).", "r²SCAN+rVV10 relaxation in VASP, 6 runs (98 to 101 atoms): 226 to 454 s each on 16 vCPUs (AMD EPYC, Intel Xeon).", "r²SCAN response to a field in VASP, 4 runs (98 to 101 atoms): 1,111 to 1,582 s each on 16 vCPUs (AMD EPYC).", "r²SCAN+rVV10 force constants in VASP, 4 runs (98 to 101 atoms): 453 to 739 s each on 16 vCPUs (AMD EPYC, Intel Xeon).", "r²SCAN+rVV10 elastic constants in VASP, 6 runs (98 to 101 atoms): 633 to 1,198 s each on 16 vCPUs (AMD EPYC, Intel Xeon).", "HSE06 levels in VASP, 4 runs (98 to 101 atoms): 102 to 175 s each on 16 vCPUs (AMD EPYC, Intel Xeon).", "r²SCAN optical spectrum in VASP, 4 runs (98 to 101 atoms): 347 to 877 s each on 16 vCPUs (AMD EPYC)."]}